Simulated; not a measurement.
{"formula": "Y5Pd2Pt", "space_group": "I4/mcm", "property": "magnetic ground state among collinear orders", "method": {"name": "r²SCAN", "program": "dft", "known_error": "On metals with no moment on V to Ni or in an f shell in our tests, it told rightly whether a magnet has a net moment or is an antiferromagnet in 4 of 7, gave moments to 7 of 18 that have no magnetic order, and made weak magnets' moments several times too large. Its competing phases and elements may have used any of our builds. Put on one zero, their energies agreed within 0.13 meV per atom in nine of ten, but about one magnetic run in fifty ended in another state."}, "notes": ["The moments are spins alone, and a site's is that within a sphere whose radius is about 0.4 of its atom's shortest bond.", "A label such as Y2 counts that element's sites, in the structure's order.", "The values with spin–orbit coupling rest on a further run, with no atom moved and the spins started along c. All the others leave it out.", "The polarisation is averaged over about 0.1 eV."], "caution": "Some of these results are doubtful; see the notes after them.", "structure": {"cell": {"a": 7.259, "c": 14.872}, "sites": [["Y", "4c", 0, 0, 0], ["Y", "16l", 0.1709, 0.6709, 0.1493], ["Pd", "8h", 0.3682, 0.8682, 0], ["Pt", "4a", 0, 0, 0.25]], "relaxed_in": "r²SCAN", "starting_structure": "a calculated one from the Alexandria database"}, "values": {"magnetic_order": "ferromagnetic", "kind_of_order_is_decided_in_this_method": false, "net_moment_μB_per_formula_unit": 0.93, "magnetisation_T": 0.055, "site_moments_μB": {"Y2": 0.08}, "spin_polarisation_at_fermi_level_percent": 9, "with_spin_orbit": {"net_spin_moment_μB_per_formula_unit": 0.91}, "without_it_on_the_same_k_points": {"net_spin_moment_μB_per_formula_unit": 0.9}, "list_of_orders": [{"order": "parallel spins", "energy_meV_per_magnetic_atom": 0}, {"order": "no moments", "energy_meV_per_magnetic_atom": 1.4}]}, "ground_state": {"method": "r²SCAN", "program": "dft", "energy_above_hull_meV_per_atom": 53}, "notes_on_the_results": {"notes": ["By their coarse meshes of k-points, the list's energies can be several meV off.", "The magnetic order is undecided, since the lowest states are too close to rank with confidence. One of them has no moments, and the values are for another. DFT often gives a metal weak moments that the real one lacks, so this one's may not be real.", "No state is clearly lower than this one, of those found from 11 collinear starts. The list's distances and energies, per magnetic atom, are from rougher runs with fewer k-points, on the structure relaxed from parallel spins. With the full k-points, and relaxed only where that promised a gain, the best other state lies 1.7 meV per magnetic atom higher. One rougher run, whose opposed spins are slight within the atomic spheres, ended 0.7 meV per magnetic atom below parallel spins, and isn't counted among the other states. The atoms that count as magnetic here are 4/5 of the Y."]}}